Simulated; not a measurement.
{"formula": "IrAs3", "space_group": "Im-3", "property": "the elastic constants, and the bulk, shear and Young's moduli, in a hybrid", "method": {"name": "small strains in a hybrid, starting from the crystal as relaxed in r²SCAN0", "program": "dft", "run_in": "r²SCAN0", "as_run": ["The DFT code strained the relaxed crystal in r²SCAN0. Its stresses are corrected for a coarse k-mesh by runs of r²SCAN."], "in_general": "The crystal is strained slightly along each independent direction, in the hybrid that relaxed it and its own magnetic order. Each cell's atoms are relaxed on a coarse k-mesh, and r²SCAN's change of stress on a fine one corrects for that, except in a magnetic or correlated insulator, or where a strain nearly closes r²SCAN's gap. The moduli are Hill's means at 0 K. The DFT code relaxes the crystal and each strained cell's atoms, and gives the stresses. Our own scripts combine them and fit the constants.", "caveats": ["Those differ slightly, which adds to the error of any difference between the runs, and can by itself fail a check."]}, "notes": ["The DFT code strained the relaxed crystal in r²SCAN0. Its stresses are corrected for a coarse k-mesh by runs of r²SCAN."], "values": {"bulk_modulus_in_GPa": 160, "shear_modulus_in_GPa": 110, "Young's_modulus_in_GPa": 269}, "structure": {"cell": {"a": 8.441}, "sites": [["Ir", "8c", 0.25, 0.25, 0.25], ["As", "24g", 0, 0.1446, 0.3486]], "relaxed_in": "r²SCAN0", "starting_structure": "a measured one from the Crystallography Open Database"}, "notes_on_the_results": {"notes": ["Elastic constants in GPa (atoms relaxed under strains of about 1%): C₁₁ = 319, C₁₂ = 81.2, C₄₄ = 105.", "A polycrystal, by Hill's mean: bulk modulus 160 GPa, shear modulus 110 GPa, Young's modulus 269 GPa, Poisson's ratio 0.22.", "Held at the hybrid's lattice and not its own, and with its atoms relaxed, r²SCAN gives a bulk modulus of 162 GPa and a shear modulus of 101 GPa."]}, "run_times": {"this_calculation": ["r²SCAN relaxation in a fixed cell for the elastic constants, 3 runs (16 atoms, 8×8×8 k-mesh): from 35 s (3 steps) to 1.8 min (4 steps) on 16 vCPUs, summing to 4.0 min.", "r²SCAN0 relaxation in a fixed cell for the elastic constants, 2 runs (16 atoms, 2×2×2 k-mesh, 4 steps): 16 to 21 s each on 16 vCPUs (AMD EPYC).", "r²SCAN single point for the elastic constants, 2 runs (16 atoms, 2×2×2 k-mesh): 5 to 10 s each on 4 vCPUs.", "r²SCAN single point for the elastic constants, 2 runs (16 atoms, 8×8×8 k-mesh): 22 to 24 s each on 16 vCPUs (AMD EPYC).", "Together these used 88 vCPU-minutes."]}}